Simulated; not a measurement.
{"formula": "SrZn7Al5", "space_group": "Imm2", "property": "optical response and colour of a metal", "method": {"name": "r²SCAN", "program": "dft", "known_error": "In our tests on 21 metals, its reflectance near 633 nm missed the measured one by 4 percentage points in the median, but by 19 to 28 in copper, TiN and AuAl₂, and in an earlier test by 38 in VN."}, "notes": ["The spectrum is that of independent particles, without local fields or spin–orbit coupling. The free electrons' damping isn't calculated, but taken as 0.1 eV. The transitions between bands are smeared by 0.1 eV, and their lifetimes, which would smooth peaks and dips, are left out.", "A reflectance is a flat surface's at normal incidence, and the colour is that of its mirror reflection in daylight. They and ε are means over polarisations. The film is free-standing and has that mean ε, and the sunlight is AM1.5G. The sphere is far smaller than the wavelength, and a value for a range is a mean over photon energy. The dip is the lowest clear local minimum from 390 to 750 nm, and its place is only rough.", "The lowest plasmon is taken as the first energy at which ε₁ rises through zero with an ε₂ under 2, or under 5 if that zero is sharp. The strongest peak of energy loss can lie far higher. Over 8 eV ε₁ often grazes zero, so the plasmon can be many eV wide, and another zero could have counted. Its energy hasn't been tested against measurement."], "structure": {"cell": {"a": 5.559, "b": 8.964, "c": 8.853}, "sites": [["Sr", "2a", 0, 0, 0], ["Zn", "2a", 0, 0, 0.3533], ["Zn", "2a", 0, 0, 0.6411], ["Zn", "2b", 0, 0.5, 0.278], ["Zn", "4d", 0, 0.275, 0.4993], ["Zn", "4d", 0, 0.3564, 0.9973], ["Al", "2b", 0, 0.5, 0.728], ["Al", "8e", 0.2484, 0.2549, 0.2478]], "relaxed_in": "r²SCAN", "starting_structure": "a calculated one from the Alexandria database"}, "values": {"unscreened_plasma_energy_of_free_electrons_eV": 5.61, "least_unscreened_plasma_energy_over_polarisations_eV": 4.73, "polarisation_of_plasmon_and_onset": "along a", "lowest_plasmon_eV": 13.16, "interband_onset_eV": null, "reflectance_percent": {"450 nm": 77, "550 nm": 76, "633 nm": 77, "650 nm": 77}, "permittivity_at_633_nm": {"ε1": -26, "ε2": 34}, "dip_in_reflectance": {"wavelength_nm": 500, "reflectance_percent": 75}, "interband_ε2": {"0.5 eV": 128, "0.75 eV": 97, "1 eV": 72, "1.25 eV": 59, "1.5 eV": 50, "2 eV": 32, "3 eV": 14, "5 eV": 2.8}, "plasmonic_quality_−ε1/ε2_at_633_nm": 0.76, "colour_CIELAB": {"L*": 90, "a*": 1, "b*": 0, "C*": 1}, "sunlight_absorbed_by_an_opaque_piece_percent": 22, "daylight_through_a_10_nm_film_percent": 12, "width_of_hyperbolic_range_eV": 0.0, "absorption_of_a_small_sphere_in_water_um2_per_um3": {"400 to 700 nm": 7.1, "700 to 1350 nm": 2.2}, "mean_interband_ε2_from_800_to_2500_nm": 78}, "ground_state": {"method": "r²SCAN", "program": "dft", "energy_above_hull_meV_per_atom": 89, "magnetic_order": "none"}, "notes_on_the_results": {"notes": ["The free electrons' plasma energy is 5.61 eV (6.6 along a, 5.4 along b and 4.7 along c). The plasmon is given for light polarised along a, where the crystal conducts best. With the transitions between bands, the lowest plasmon lies at 13.16 eV, where that polarisation's ε₁ rises through zero and ε₂, with the free electrons' part, is 0.43.", "For light polarised along a, the ε₂ of the transitions between bands is already over 1 at 0.3 eV, the lowest energy that is looked at, so no onset is given. A clear window, in which it stays under 1 just above the plasmon, is looked for only where the plasmon lies under 5 eV.", "At 633 nm, by axis, ε is −33 + 26i along a, −26 + 35i along b and −17 + 40i along c. Depending on the polarisation, it reflects 82% along a, 77% along b and 72% along c, a contrast of 10 points.", "The absorption of a small sphere of it in water has no strong, clear peak between 0.5 and 5 eV, but rises to 79 μm² per μm³ by 5 eV. The sphere's plasmon needs ε₁ near −3.5 and a small ε₂."]}, "run_times": {"this_property": ["r²SCAN single point with independent-particle optics (13 atoms, 288 k-points, 144-point k-mesh for the optics, 128 bands, k·p interpolation between the k-points): 2.2 min on 4 vCPUs (AMD EPYC)."]}}